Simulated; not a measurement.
{"formula": "LiCuMn2O6", "space_group": "Cm", "property": "relaxed structure and formation energy", "method": {"name": "r²SCAN+U (U = 1.7 eV on Mn)", "program": "dft", "known_error": "On oxides and halides with a U in our tests, it missed measured formation enthalpies by 0.03 eV per atom and volumes by 1% on average. Its competing phases and elements may have used any of our builds. Put on one zero, their energies agreed within 0.13 meV per atom in nine of ten, but about one magnetic run in fifty ended in another state."}, "notes": ["A learned potential took the relaxation's first steps, and DFT finished it. No distortion of lower symmetry was looked for, except any that an order of spins or orbitals brings, so the crystal may be unstable against one.", "The hull is built from a list of measured and predicted phases of these elements, in the same method. Most of those were relaxed by a learned potential and then loosely by DFT, which in a few left the potential's cell as it was.", "The energies of the metals with a U, and of O₂, F₂ and Cl₂, each have a shift that is fitted to measured formation enthalpies.", "A label such as Mn1 counts that element's sites, in the structure's order.", "The formation energy is relative to bcc Li, fcc Cu, Mn's fitted energy and O₂'s fitted energy.", "Our list of phases has no other structure of this formula, so none was compared.", "r²SCAN binds monovalent Cu in oxides too weakly against divalent Cu and the metal, by about 0.1 eV for each Cu atom in our test against measurement. So it makes Cu₂O unstable against CuO and Cu, though the real one is stable.", "Its gap is called direct or indirect in the zone of the magnetic cell, which is twice as large as the crystal's primitive cell and folds its bands.", "In our tests on oxides, the gap in r²SCAN with a U missed measured ones by 0.5 eV on average, and was about as often too wide as too narrow.", "r²SCAN+U can choose the wrong magnetic order, or give one to a crystal that really has none."], "structure": {"cell": {"a": 16.015, "b": 2.777, "c": 5.671, "beta": 106.39}, "sites": [["Li", "2a", 0, 0, 0], ["Cu", "2a", 0.2945, 0, 0.4506], ["Mn", "2a", 0.6183, 0, 0.4094], ["Mn", "2a", 0.9744, 0, 0.513], ["O", "2a", 0.0971, 0, 0.6185], ["O", "2a", 0.1221, 0, 0.2005], ["O", "2a", 0.4651, 0, 0.7246], ["O", "2a", 0.4906, 0, 0.2932], ["O", "2a", 0.7396, 0, 0.5587], ["O", "2a", 0.8516, 0, 0.3514]], "relaxed_in": "r²SCAN+U (U = 1.7 eV on Mn)", "before_relaxation": {"source": "a calculated one from the Alexandria database", "space_group": "Cm", "cell": {"a": 16.263, "b": 2.834, "c": 5.748, "beta": 107.43}, "sites": [["Li", "2a", 0, 0, 0], ["Cu", "2a", 0.2941, 0, 0.4522], ["Mn", "2a", 0.6184, 0, 0.4177], ["Mn", "2a", 0.9738, 0, 0.5127], ["O", "2a", 0.0983, 0, 0.6269], ["O", "2a", 0.1225, 0, 0.208], ["O", "2a", 0.4646, 0, 0.7246], ["O", "2a", 0.4897, 0, 0.2934], ["O", "2a", 0.7425, 0, 0.5671], ["O", "2a", 0.8488, 0, 0.3475]]}}, "values": {"formation_energy_eV_per_atom": -1.596, "energy_above_hull_meV_per_atom": 82, "band_gap_eV": 1.01, "gap_is_direct": false, "least_direct_gap_eV": 1.04, "density_g_per_cm3": 3.79, "volume_Å3_per_atom": 12.1, "magnetic_order": "antiferromagnetic", "kind_of_order_is_decided_in_this_method": true, "net_moment_μB_per_formula_unit": 0.0, "dimensions_of_bonding": 3, "is_polar": true, "nearest_neighbours_Å": {"Cu–O": 1.84, "Mn–O": 1.84, "Li–O": 1.96}, "neighbours": {"Li": "5 O (1 at 1.96, 2 at 2.05 and 2 at 2.20 Å) [distorted LiO₅ square pyramid]", "Cu": "4 O at 1.84 Å [CuO₄ square, angles 82 to 98°]", "Mn1 and Mn2": "6 O at 1.84 to 1.96 Å [MnO₆ octahedron, angles 82 to 98°]", "O1": "3 Mn (1 at 1.89 and 2 at 1.92 Å)", "O2": "2 Mn at 1.84 Å and 1 Li at 1.96 Å", "O3": "2 Mn at 1.87 Å and 2 Li at 2.05 Å", "O4": "3 Mn (2 at 1.93 and 1 at 1.96 Å) and 2 Li at 2.20 Å", "O5 and O6": "2 Cu at 1.84 Å and 1 Mn at 1.89 to 1.92 Å"}, "shortest_distances_of_other_pairs_Å": {"Li–Mn": 2.68, "Li–Li": 2.78, "Cu–Cu": 2.78, "Mn–Mn": 2.78, "Cu–Mn": 3.09}, "lowest_mixture_of_other_formulas": [{"formula": "LiCuMnO4", "space_group": "Imma", "share_of_atoms": 0.7, "formation_energy_eV_per_atom": -1.61, "structure_is_from": "the Materials Project"}, {"formula": "MnO2", "space_group": "P4_2/mnm", "share_of_atoms": 0.3, "formation_energy_eV_per_atom": -1.836, "structure_is_from": "the Materials Project"}], "energy_above_that_mixture_meV_per_atom": 82}, "notes_on_the_results": {"notes": ["Through its 5 O, Li shares edges with 2 Li and 4 Mn, and corners with 4 Mn. Through its 4 O, Cu shares edges with 2 Cu, and corners with 4 Mn. Through its 6 O, Mn1 shares edges with 2 Li and 4 Mn, and corners with 2 Cu. Through its 6 O, Mn2 shares edges with 2 Li and 4 Mn, and corners with 4 Li and 2 Cu.", "Occupations of the d shells' natural orbitals, out of 1 for each spin, with U = 1.7 eV on Mn: Mn1, majority 0.99 × 2, 0.98, 0.50, 0.47 and minority 0.35, 0.33, 0.14 × 2, 0.12; Mn2, majority 0.99 × 2, 0.98, 0.49, 0.48 and minority 0.34, 0.33, 0.14 × 2, 0.12."]}, "run_times": {"relaxation_and_ground_state": ["The learned potential PET-OMat, first guess at the structure, which DFT may not use (10 atoms): 14 s on 4 vCPUs (AMD EPYC).", "r²SCAN+U single point, 4 runs (10 atoms): from 18 s (192 k-points, light settings) to 24 s (192 k-points, spin-polarised, light settings) on 4 vCPUs (Intel Xeon), summing to 83 s.", "r²SCAN+U single point, 13 runs (spin-polarised): from 8 s (20 atoms, 96 k-points, light settings) to 34 s (20 atoms, 192 k-points) on 16 vCPUs, summing to 3.7 min.", "r²SCAN+U relaxation, 2 runs (spin-polarised): 27 s (20 atoms, 48 k-points, 6 steps) and 32 s (10 atoms, 160 k-points, 8 steps) on 16 vCPUs (Intel Xeon).", "r²SCAN+U single point with band energies, 3 runs (20 atoms, 192 k-points, spin-polarised): from 22 s (bands at 31 k-points) to 38 s (bands at 177 k-points) on 16 vCPUs (AMD EPYC), summing to 82 s.", "Together these used 1.7 vCPU-hours."]}}